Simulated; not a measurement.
{"material": "A free film of rutile (P4₂/mnm) TiO2 with (101) faces, 6 layers of cations thick, in a 2×1 cell, at its crystal's own lattice, with 3 × (H2O taken up) on each face of the cell", "series": ["A free film of rutile (P4₂/mnm) TiO2 with (101) faces, 6 layers of cations thick, in a 2×1 cell, at its crystal's own lattice, with n × (H2O taken up) on each face of the cell. What changes is the number n.", "A free film of rutile (P4₂/mnm) TiO2 with (101) faces, 6 layers of cations thick, in a 2×1 cell, at its crystal's own lattice, with both faces ended alike. What changes is the ending."], "method": "Plane-wave PAW DFT in VASP 6.6.1, with static nuclei and a 600 eV cutoff, on a neutral periodic film of Ti24O54H12 with 14 Å of vacuum and a dipole correction. It was cut from the crystal's r²SCAN+rVV10 structure (indexed on a cell of 4.584, 4.584 and 2.951 Å at 90.0°, 90.0° and 90.0°), with a face of 9.168 × 5.451 Å at 90.0°. Energies are on a 1×2 k-mesh that is shifted off Γ. Levels are on a 2×2 one with Γ, which can miss a band's edge, and so are HSE06's energies, as differences from r²SCAN+rVV10's. One-shot HSE06 is HSE06's energy and levels on r²SCAN+rVV10's orbitals, without self-consistency. There is no vibrational energy, substrate or electrode. The learned potential PET-MAD, with an electrostatic term of ours, relaxed 711 arrangements of a face on 1 cut of the crystal, with the inside held, and then 48 whole films. It also relaxed 2 starts made from the forms that like films take at another thickness or strain, in a smaller cell or in a like compound. With steps from PET-MAD, r²SCAN+rVV10 relaxed 7 structures, and this is the lowest that keeps the phase. The others ended +0.07, +0.08, +0.11, +0.11, +0.12 and +0.13 eV from it. No larger cell was searched, and no other phase unless this film or a like one fell into it. Its cations were cut only as they can be in the face's smallest cell. Every atom was free, with no symmetry. The other functionals' values are single points on that structure and on its crystal's. By our own marks, a film keeps its phase if at most a twentieth of its middle layers' bonds break, as few are new, and as vectors they lie within 0.35 Å of the crystal's on average. A bond that moves by over 1.2 Å counts as broken.", "known_errors": ["r²SCAN+rVV10's adsorption energies of water, with no vibrations, against 10 heats measured on oxides' powders: 39% off on average (our mark is 25%), and 10 are too large in size; the changes between them are 59% off (mark 50%), and 26 of 33 go the right way. This missed our marks.", "r²SCAN+rVV10's adsorption energies of water and ammonia, with no vibrations, against 6 from thermal desorption off single faces of TiO2 and MgO: 24% off on average (our mark is 25%), and 5 are too large in size; the changes between them are 40% off (mark 50%), and 6 of 6 go the right way. This met our marks.", "r²SCAN+rVV10's surface energies with water, against 7 measured on powders: 62% off on average (our mark is 25%), and 0 are too large in size; the changes between them are 92% off (mark 50%), and 13 of 17 go the right way. This missed our marks.", "The crystals' ionisation energies in HSE06, one-shot or self-consistent, against 9 from photoemission on oxides and GaN: 7% off on average (our mark is 10%), and 3 are too large in size; the changes between them are 71% off (mark 50%), and 24 of 27 go the right way. This missed our marks.", "A search with twice the effort, from another seed, found a lower form, by over 0.02 J/m², in 3 of 34 films with an ending or moved ions that keep their phase. The largest gain was 0.09 J/m², or 8% of their mean surface energy.", "The records give the forms so found, but a film with no such start may have missed as much.", "With hydrogen on the faces, the levels depend on which of several nearly tied arrangements is lowest. In 33 of our first 94 watered films with several forms, those within 0.1 eV of each other differed by over 0.5 eV in the vacuum's step, and by up to 1.9 eV, or 30% of an ionisation energy.", "In PBEsol, Quantum ESPRESSO's energies for each area differ from VASP's by 1.1% on average, in 82 of our bare films.", "On average over the 83 of our bare TiO2 films that had both, one-shot HSE06 differs from self-consistent HSE06 by 1.2% in the energy for each area, -0.04 eV (-0.4%) in the ionisation energy and +0.40 eV (+10.1%) in the gap.", "All these functionals put the anatase, brookite and α-PbO₂-type crystals under rutile, but calorimetry has the first two 27 and 7 meV per cation over it (Ranade et al., 2002), so comparisons of TiO2's phases are biased against rutile."], "thickness_at_the_crystal's_density_nm": 1.49, "r²SCAN+rVV10_phase": "Of the 72 bonds that its middle has as cut, it has broken 0, and it has made 0 new. As vectors they lie 0.09 Å from the crystal's. The coordination there is 5.9. So it keeps its phase.", "energies": {"about": "The film's energy over that of its crystal and the gases, for the area of its two faces, so it's their mean. The cell takes up 6 H2O, as free molecules at 0 K.", "surface_energy_J_per_m2": {"r²SCAN+rVV10": 0.04, "r²SCAN": -0.038, "PBEsol": -0.142, "LDA": -0.317, "one-shot HSE06": 0.001}, "the_compound's_usual_phase": "rutile (P4₂/mnm)", "the_film's_energy_over_that_phase's_crystal_and_the_gases_meV_per_cation": {"r²SCAN+rVV10": 10.5, "r²SCAN": -9.8, "PBEsol": -36.9, "LDA": -82.5, "one-shot HSE06": 0.4}, "coverage": "6.00 × (H2O taken up) per nm²", "energy_of_the_change_from_the_bare_film_eV": {"for": "each (H2O taken up)", "r²SCAN+rVV10": -1.479, "r²SCAN": -1.327, "PBEsol": -1.321, "LDA": -1.748, "one-shot HSE06": -1.146, "methods_agree_on_the_sign": "yes"}}, "r²SCAN+rVV10_stress": {"about": "The film's stress beyond its crystal's, as the mean of its two faces. It's positive where a face would shrink, and x is along the cell's first axis.", "surface_stress_N_per_m": {"xx": -0.37, "yy": -0.47, "xy": -0.05}}, "levels_eV": {"the_top's_vacuum_over_the_bottom's": {"r²SCAN+rVV10": 0.09, "r²SCAN": 0.09, "PBEsol": 0.09, "LDA": 0.09}, "about_the_edges": "Against the vacuum beside each face. The film's own edges are its last filled and first empty levels, wherever in the film they lie. The crystal's edges are those of the bulk, placed by the mean potential at the middle layers' cations, so they leave out surface states and confinement.", "the_film's_own_edges": {"r²SCAN+rVV10": {"top": {"ionisation_energy": 6.23, "electron_affinity": 3.79}, "bottom": {"ionisation_energy": 6.14, "electron_affinity": 3.7}, "gap": 2.44}, "one-shot HSE06": {"top": {"ionisation_energy": 6.92, "electron_affinity": 2.89}, "bottom": {"ionisation_energy": 6.83, "electron_affinity": 2.8}, "gap": 4.04}}, "the_crystal's_edges": {"r²SCAN+rVV10": {"top": {"ionisation_energy": 6.13, "electron_affinity": 3.92}, "bottom": {"ionisation_energy": 6.04, "electron_affinity": 3.84}, "gap": 2.2}, "one-shot HSE06": {"top": {"ionisation_energy": 6.81, "electron_affinity": 3.01}, "bottom": {"ionisation_energy": 6.72, "electron_affinity": 2.92}, "gap": 3.81}}, "change_in_the_crystal's_ionisation_energy_from_the_bare_film_as_the_faces'_mean": {"r²SCAN+rVV10": -0.81, "one-shot HSE06": -0.81, "methods_agree_on_the_sign": "yes"}}, "r²SCAN+rVV10_structure": {"about": "Coordinations are Hoppe's effective ones, with their weighted bond lengths. An anion's charge is Bader's, with its hydrogens'. A face's anions are those down to 1.2 Å under its outer layer of cations.", "space_group_within_0.05_A": "P1", "its_cut_leaves_two_like_faces": true, "the_crystal": {"coordination": 6.0, "bond_A": 1.954, "bader_charge_e": 2.37, "anions": ["8 O on 3 cations at 1.95 Å, -1.18 e"]}, "layers_of_cations_from_the_top": {"coordination": [5.1, 5.8, 5.9, 5.9, 5.7, 5.1], "bond_A": [1.92, 1.945, 1.951, 1.951, 1.944, 1.92], "bader_charge_e": [2.33, 2.35, 2.36, 2.36, 2.35, 2.33]}, "spacings_between_them_A": [2.433, 2.526, 2.448, 2.528, 2.429], "their_changes_from_the_crystal's_percent": [-1.9, 1.8, -1.3, 1.9, -2.1], "each_face's_anions_and_any_foreign_ones_inside": {"top": ["3 O on 2 cations at 1.85 Å, -1.12 e", "4 O on 3 cations at 1.99 Å, -1.19 e", "1 OH on 1 cation at 1.94 Å, -0.63 e", "1 OH on 2 cations at 2.03 Å, -0.64 e", "2 OH2 on 1 cation at 2.14 Å, +0.03 e"], "bottom": ["3 O on 2 cations at 1.86 Å, -1.13 e", "4 O on 3 cations at 1.99 Å, -1.19 e", "1 OH on 1 cation at 1.95 Å, -0.63 e", "1 OH on 2 cations at 2.01 Å, -0.63 e", "2 OH2 on 1 cation at 2.14 Å, +0.03 e"]}, "cell_A": [[9.168, 0.0, 0.0], [0.0, 5.451, 0.0], [0.0, 0.0, 31.0]], "fractional_positions": {"H": "0.3785 0.5388 0.7745; 0.8629 0.0518 0.7723; 0.3707 0.0957 0.7655; 0.7802 0.8379 0.7474; 0.2838 0.8669 0.7471; 0.5332 0.3119 0.7397; 0.4697 0.0828 0.2623; 0.7164 0.5249 0.2545; 0.2155 0.5619 0.2530; 0.6283 0.2978 0.2361; 0.6171 0.8524 0.2275; 0.0717 0.6131 0.2255", "O": "0.3826 0.9215 0.7569; 0.8793 0.9021 0.7566; 0.3656 0.3978 0.7561; 0.6124 0.2117 0.7267; 0.6534 0.7016 0.7249; 0.0972 0.2142 0.7243; 0.1508 0.7194 0.7241; 0.9024 0.6430 0.6773; 0.4043 0.6503 0.6773; 0.3524 0.1480 0.6772; 0.8441 0.1477 0.6768; 0.1552 0.4290 0.6459; 0.6001 0.9186 0.6452; 0.0960 0.9287 0.6451; 0.6501 0.4213 0.6424; 0.9049 0.3501 0.5969; 0.3458 0.8562 0.5968; 0.4015 0.3538 0.5962; 0.8486 0.8460 0.5960; 0.0974 0.6310 0.5654; 0.6532 0.1297 0.5653; 0.1517 0.1328 0.5651; 0.5951 0.6326 0.5649; 0.3472 0.5608 0.5167; 0.4015 0.0608 0.5165; 0.9017 0.0598 0.5165; 0.8468 0.5586 0.5163; 0.1521 0.8383 0.4851; 0.0973 0.3367 0.4850; 0.5970 0.3364 0.4848; 0.6515 0.8364 0.4848; 0.8473 0.2640 0.4365; 0.4037 0.7640 0.4364; 0.9015 0.7659 0.4362; 0.3455 0.2670 0.4360; 0.1500 0.5499 0.4054; 0.5970 0.0427 0.4052; 0.6530 0.5405 0.4046; 0.0937 0.0474 0.4042; 0.3488 0.9758 0.3588; 0.3984 0.4787 0.3563; 0.9028 0.4667 0.3562; 0.8424 0.9650 0.3558; 0.0965 0.7573 0.3247; 0.6453 0.2484 0.3245; 0.5953 0.7448 0.3241; 0.1560 0.2527 0.3236; 0.8982 0.1799 0.2779; 0.3451 0.6944 0.2764; 0.8522 0.6754 0.2762; 0.3903 0.1829 0.2754; 0.6334 0.9944 0.2454; 0.6173 0.4722 0.2447; 0.1169 0.4946 0.2443", "Ti": "0.2377 0.4365 0.7066; 0.0149 0.9445 0.7015; 0.5191 0.9102 0.7004; 0.7419 0.4424 0.6922; 0.2587 0.1460 0.6256; 0.0049 0.6318 0.6218; 0.4855 0.6423 0.6201; 0.7608 0.1182 0.6193; 0.2435 0.8600 0.5410; 0.0037 0.3431 0.5410; 0.5058 0.3485 0.5404; 0.7459 0.8431 0.5383; 0.2523 0.5530 0.4634; 0.4945 0.0465 0.4611; 0.7562 0.5369 0.4602; 0.9943 0.0520 0.4602; 0.2394 0.2782 0.3827; 0.5131 0.7541 0.3814; 0.9950 0.7649 0.3790; 0.7395 0.2503 0.3755; 0.2578 0.9546 0.3088; 0.4790 0.4837 0.3010; 0.9864 0.4418 0.3004; 0.7606 0.9498 0.2950"}}, "run_times": ["a crystal's r²SCAN+rVV10 relaxation in VASP, with steps from PET-MAD (6 atoms): 218 s on 8 vCPUs (AMD EPYC).", "a search of the faces with the learned potential PET-MAD, 5 runs (36 to 90 atoms): 163 to 626 s each on 16 vCPUs (AMD EPYC, Intel Xeon).", "a film's r²SCAN+rVV10 relaxation in VASP, with steps from PET-MAD, 3 runs (36 atoms): 621 to 879 s each on 16 vCPUs (AMD EPYC).", "a film's r²SCAN+rVV10 relaxation in VASP, with steps from PET-MAD, 8 runs (90 atoms): 456 to 2,240 s each on 32 vCPUs (AMD EPYC, Intel Xeon).", "relaxations with the learned potential PET-MAD, 3 runs (36 to 90 atoms): 23 to 47 s each on 8 vCPUs (Intel Xeon).", "a film's single points in VASP, in r²SCAN+rVV10, r²SCAN, PBEsol and the LDA, with Bader's charges by critic2 (90 atoms): 1,847 s on 32 vCPUs (Intel Xeon).", "a film's one-shot HSE06 single point in VASP, after one in r²SCAN+rVV10 (90 atoms): 2,471 s on 32 vCPUs (AMD EPYC).", "a crystal's single points in VASP, in r²SCAN+rVV10, r²SCAN, PBEsol and the LDA, with Bader's charges by critic2, 3 runs (6 to 12 atoms): 161 to 269 s each on 8 vCPUs (AMD EPYC).", "a crystal's one-shot HSE06 single point in VASP, after one in r²SCAN+rVV10, 3 runs (6 to 12 atoms): 209 to 368 s each on 8 vCPUs (AMD EPYC).", "a film's single points in VASP, in r²SCAN+rVV10, r²SCAN, PBEsol and the LDA, with Bader's charges by critic2 (36 atoms): 928 s on 16 vCPUs (AMD EPYC).", "a film's one-shot HSE06 single point in VASP, after one in r²SCAN+rVV10 (36 atoms): 725 s on 16 vCPUs (AMD EPYC).", "a film's HSE06 single point in VASP, after one in r²SCAN+rVV10 (36 atoms): 5,758 s on 32 vCPUs (Intel Xeon).", "a crystal's HSE06 single point in VASP, after one in r²SCAN+rVV10 (6 atoms): 2,402 s on 16 vCPUs (AMD EPYC).", "a molecule's r²SCAN+rVV10 relaxation in VASP, and its single points in the other functionals (3 atoms): 457 s on 16 vCPUs (AMD EPYC)."]}